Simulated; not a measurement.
{"formula": "Mg3BiN", "space_group": "Pm-3m", "property": "self-trapping of a carrier as a small polaron", "of": {"carrier": "hole"}, "method": {"name": "r²SCAN supercell at one k-point, searched from several distortions in PBEsol, with the carrier's self-interaction avoided by taking its energy from an orbital of the distorted, neutral cell and its forces from a run with a twentieth of it", "program": "VASP 6.6.1, with our DFT code for the permittivities", "known_error": "In 34 cases in oxides and halides, of which only three were free holes, it agreed with measurement on whether a carrier traps itself."}, "notes": ["A starting distortion around a single atom was calculated for Bi and N, and for no other element.", "The values leave out spin–orbit coupling.", "The remaining notes are on the crystal's structure and ground state.", "Without spin–orbit coupling, the gap in r²SCAN of a compound of Pb, Bi or Po can be far wider than the real one, as it is in PbTe and Bi₂Te₃.", "With spin–orbit coupling a gap in r²SCAN is usually too narrow, so it needn't be nearer the real one than the gap without."], "values": {"trapping_energy_eV": 0.0}, "structure": {"cell": {"a": 4.396}, "sites": [["Mg", "3c", 0, 0.5, 0.5], ["Bi", "1a", 0, 0, 0], ["N", "1b", 0.5, 0.5, 0.5]], "relaxed_in": "r²SCAN", "starting_structure": "a calculated one from the Open Quantum Materials Database"}, "ground_state": {"method": "r²SCAN", "program": "our DFT code", "energy_above_hull_meV_per_atom": 0, "magnetic_order": "none"}, "notes_on_the_results": {"notes": ["The supercell has 50 atoms, and its images lie 9.8 Å apart. In that cell, at one mean-value k-point, away from Γ, VASP relaxed two starting distortions with PBEsol, in which none bound the hole, and then the likeliest of them with r²SCAN. In r²SCAN, at that k-point, the undistorted cell's highest filled orbital is 63% on Bi, 31% on N and 6% on Mg, counting only what lies within spheres about the atoms.", "No self-trapped hole was found. From the likeliest starting structure it spread too far to count as localised in both functionals, even when the forces that it exerts on the atoms were artificially increased. So the trapping energy is given as 0. A large polaron, wider than the cell, isn't ruled out."]}, "run_times": {"this_property": ["Our DFT code, r²SCAN single point (5 atoms, 108 k-points): 5 s on 4 vCPUs (AMD EPYC).", "Our DFT code, r²SCAN DFPT Γ-point phonons, permittivity and Born charges with their ground state (5 atoms, 256 k-points, 2,048-point k-mesh for the density and further k-points of its own for the field's response): 2.0 min on 4 vCPUs (Intel Xeon).", "pydefect, finite-size charge corrections: 2 s on 4 vCPUs (Intel Xeon)."]}}